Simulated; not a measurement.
{"formula": "SrCuN", "space_group": "C2/c", "property": "relaxed structure and formation energy", "method": {"name": "r²SCAN", "program": "dft", "known_error": "On compounds other than oxides and halides in our tests, it missed measured formation enthalpies by 0.06 eV per atom and volumes by 1.6% on average. Its competing phases and elements may have used any of our builds. Put on one zero, their energies agreed within 0.13 meV per atom in nine of ten, but about one magnetic run in fifty ended in another state."}, "notes": ["A learned potential took the relaxation's first steps, and DFT finished it. No distortion of lower symmetry was looked for, except any that an order of spins or orbitals brings, so the crystal may be unstable against one.", "The hull is built from a list of measured and predicted phases of these elements, in the same method. Most of those were relaxed by a learned potential and then loosely by DFT, which in a few left the potential's cell as it was.", "In our tests the cohesive energies of 22 transition metals missed by 0.4 eV per atom on average, and a compound carries its elements' errors in proportion.", "A label such as Sr1 counts that element's sites, in the structure's order.", "The formation energy is relative to fcc Sr (ferromagnetic in r²SCAN, unlike the real metal; the moments lower that metal by about 8 meV per Sr atom), fcc Cu and N₂ molecules."], "caution": "Some of these results are doubtful; see the notes after them.", "values": {"formation_energy_eV_per_atom": -0.547, "energy_above_hull_meV_per_atom": 0, "cohesive_energy_eV_per_atom": 4.04, "band_gap_eV": 0.58, "gap_is_direct": true, "least_direct_gap_eV": 0.58, "density_g_per_cm3": 5.08, "volume_Å3_per_atom": 17.99, "magnetic_order": "none", "dimensions_of_bonding": 3, "is_polar": false, "nearest_neighbours_Å": {"Cu–N": 1.83, "Sr–N": 2.63}, "neighbours": {"Sr1": "4 N (2 at 2.65 and 2 at 2.67 Å) and 6 Cu (2 at 3.10, 2 at 3.22 and 2 at 3.25 Å) [SrN₄ tetrahedron, angles 93 to 120°]", "Sr2": "4 N (1 at 2.63, 2 at 2.67 and 1 at 2.76 Å) and 7 Cu at 3.15 to 3.37 Å", "Cu1": "2 N at 1.87 Å (180° apart), 2 Cu at 2.41 Å and 6 Sr (2 at 3.15 and 4 at 3.27 Å)", "Cu2": "2 N at 1.83 and 1.89 Å (172° apart), 1 Cu at 2.41 Å and 7 Sr at 3.10 to 3.37 Å", "N1": "2 Cu at 1.83 Å (180° apart) and 4 Sr at 2.67 Å [NCu₂Sr₄ octahedron, angles 86 to 94°]", "N2": "2 Cu at 1.87 and 1.89 Å (80° apart) and 4 Sr at 2.63 to 2.76 Å [NCu₂Sr₄ octahedron, angles 80 to 112°]"}, "shortest_distances_of_other_pairs_Å": {"Sr–Sr": 3.56}, "lowest_mixture_of_other_formulas": [{"formula": "Sr6Cu3N5", "space_group": "P4_2mc", "share_of_atoms": 0.667, "formation_energy_eV_per_atom": -0.617, "structure_is_from": "the Materials Project"}, {"formula": "Cu", "share_of_atoms": 0.191}, {"formula": "SrN2", "space_group": "I4/mmm", "share_of_atoms": 0.143, "formation_energy_eV_per_atom": -0.654, "structure_is_from": "the Materials Project"}], "energy_above_that_mixture_meV_per_atom": -42}, "measured": ["Measured on SrCuN (Pnma): volume 17.92 Å³/atom (diffraction)."], "structure": {"cell": {"a": 13.924, "b": 5.345, "c": 8.946, "beta": 103.41}, "sites": [["Sr", "4e", 0, 0.2719, 0.25], ["Sr", "8f", 0.1682, 0.2366, 0.6262], ["Cu", "4c", 0.25, 0.25, 0], ["Cu", "8f", 0.0723, 0.2448, 0.9333], ["N", "4a", 0, 0, 0], ["N", "8f", 0.1615, 0.4797, 0.884]], "relaxed_in": "r²SCAN", "before_relaxation": {"source": "a guess, made by putting other elements into another crystal's structure, and relaxing or resizing it with learned potentials", "space_group": "C2/c", "cell": {"a": 13.867, "b": 5.33, "c": 8.988, "beta": 103.35}, "sites": [["Sr", "4e", 0, 0.2715, 0.25], ["Sr", "8f", 0.1682, 0.2376, 0.6257], ["Cu", "4c", 0.25, 0.25, 0], ["Cu", "8f", 0.0725, 0.2446, 0.9327], ["N", "4a", 0, 0, 0], ["N", "8f", 0.1616, 0.4793, 0.8822]]}}, "notes_on_the_results": {"notes": ["With a gap as narrow as this crystal's, r²SCAN can put the wrong valley lowest, as it does in Ge.", "Through its 4 N, each Sr shares edges with 2 Sr, and corners with 8 Sr (Sr–N–Sr 91 to 180°). That count leaves out Cu.", "Another structure of this formula, a measured one (COD 1005038) in space group Pnma, lies 3 meV per atom below the crystal, which counts as a tie, and has nearly the same volume.", "The relaxed crystal is itself among the listed phases, one built by analogy with a form of BaCuN.", "No moments survive from a start with parallel spins.", "The band gap is direct, at the zone-boundary point k = (1, 0, 0). Here k is in the reciprocal axes of the conventional cell.", "At its size, the gap in r²SCAN is typically 20 to 40% too narrow, by our tests, and can be under half the real one."]}, "run_times": {"relaxation_and_ground_state": ["The learned potential PET-MAD, first guess at the structure, which DFT may not use (18 atoms): 16 s on 4 vCPUs (AMD EPYC).", "r²SCAN single point (18 atoms, 30 k-points, spin-polarised): 20 s on 4 vCPUs (AMD EPYC).", "r²SCAN single point (18 atoms, 120 k-points): 10 s on 16 vCPUs (AMD EPYC).", "r²SCAN relaxation (18 atoms, 30 k-points, 4 steps): 8 s on 16 vCPUs (AMD EPYC).", "r²SCAN single point with band energies (18 atoms, 72 k-points, bands at 141 k-points): 24 s on 16 vCPUs (AMD EPYC).", "r²SCAN single point with band energies (18 atoms, 72 k-points, bands at 5 k-points): 20 s on 4 vCPUs (AMD EPYC).", "Together these used 15 vCPU-minutes."]}}